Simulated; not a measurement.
{"formula": "Sr5CaSe6", "space_group": "C2/m", "property": "Seebeck coefficient against doping and temperature", "of": {"carriers": "holes"}, "method": {"name": "Boltzmann equation at a constant relaxation time, on r²SCAN's bands with spin–orbit coupling and without rVV10", "program": "The DFT code and BoltzTraP2 26.3.1", "known_error": "In our only tests with gaps over 1 eV in r²SCAN, on three oxides and TiCoSb, whose gaps reach 2.2 eV, it fell short of all 14 measured coefficients, typically by a third."}, "notes": ["BoltzTraP2 interpolated the bands from 418 k-points that symmetry leaves distinct, and misses further points near the edges by about 2 meV.", "Each mass is that of one parabolic band with as many holes and the same conductivity or Seebeck coefficient.", "The values without an axis are for grains of all orientations side by side. In so low a symmetry the axes are the conductivity's principal ones, which are found anew at each doping and temperature.", "While one sign of carrier conducts, the coefficient depends on how the relaxation time changes with energy, and not on its length. The second set of values has scattering in proportion to the density of states, which in doped crystals missed measurements by more, nearly always falling short, and sometimes had the wrong sign.", "The highest power factor is sought among the dopings of 10¹⁷ to 10²¹ per cm³ that give the coefficient the carriers' own sign, and leave the Fermi level within 0.5 eV of the gap.", "Doping only moves the Fermi level in the static crystal's bands, which is crude at 10²¹ per cm³. Phonon drag and polarons are left out, and whether the crystal can be so doped or so heated isn't calculated.", "The remaining notes are on the crystal's structure and ground state.", "The gap in r²SCAN+rVV10 is typically 20 to 30% too narrow, by our tests."], "values": {"net_doping_per_cm3": [1e+18, 1e+19, 1e+20, 1e+21], "seebeck_coefficient_microvolt_per_K": {"300 K": [502, 306, 132, 39], "600 K": [598, 400, 212, 79], "900 K": [659, 461, 269, 114]}, "seebeck_coefficient_with_scattering_by_density_of_states_microvolt_per_K": {"300 K": [445, 252, 88, 8], "600 K": [536, 339, 153, 23], "900 K": [590, 392, 200, 44]}, "seebeck_coefficient_by_axis_microvolt_per_K": {"best conducting": {"300 K": [502, 306, 132, 40], "600 K": [598, 400, 212, 79], "900 K": [659, 461, 269, 112]}, "second": {"300 K": [502, 306, 132, 38], "600 K": [598, 400, 212, 79], "900 K": [659, 462, 269, 115]}, "third": {"300 K": [502, 306, 131, 38], "600 K": [598, 400, 212, 79], "900 K": [659, 461, 268, 115]}}, "conductivity_over_relaxation_time_1e18_per_ohm_m_s": {"300 K": [0.038, 0.38, 3.6, 27], "600 K": [0.034, 0.34, 3.3, 26], "900 K": [0.031, 0.31, 3.0, 24]}, "conductivity_over_relaxation_time_by_axis_1e18_per_ohm_m_s": {"best conducting": {"300 K": [0.038, 0.38, 3.6, 27], "600 K": [0.035, 0.35, 3.3, 26], "900 K": [0.031, 0.31, 3.0, 24]}, "second": {"300 K": [0.038, 0.38, 3.6, 27], "600 K": [0.034, 0.34, 3.3, 26], "900 K": [0.031, 0.31, 3.0, 24]}, "third": {"300 K": [0.038, 0.38, 3.6, 26], "600 K": [0.034, 0.34, 3.3, 25], "900 K": [0.031, 0.31, 3.0, 24]}}, "fermi_level_below_the_valence_band_top_eV": {"300 K": [-0.09, -0.02, 0.06, 0.28], "600 K": [-0.23, -0.11, 0.03, 0.26], "900 K": [-0.4, -0.22, -0.03, 0.23]}, "conductivity_mass_in_electron_masses": {"300 K": [0.74, 0.74, 0.78, 1.1], "600 K": [0.82, 0.82, 0.85, 1.1], "900 K": [0.92, 0.92, 0.95, 1.2]}, "seebeck_mass_in_electron_masses": {"300 K": [1.1, 1.1, 1.1, 1.3], "600 K": [1.1, 1.1, 1.1, 1.4], "900 K": [1.2, 1.2, 1.2, 1.4]}, "highest_power_factor_over_relaxation_time_1e10_W_per_m_K2_s": {"300 K": 6.3, "600 K": 17, "900 K": 32}, "doping_at_that_power_factor_per_cm3": {"300 K": 9e+19, "600 K": 3e+20, "900 K": 8e+20}, "seebeck_coefficient_at_that_power_factor_microvolt_per_K": {"300 K": 136, "600 K": 135, "900 K": 128}, "gap_of_these_bands_eV": 2.48}, "structure": {"cell": {"a": 7.581, "b": 13.13, "c": 7.579, "beta": 109.49}, "sites": [["Sr", "2a", 0, 0, 0], ["Sr", "4g", 0, 0.3324, 0], ["Sr", "4h", 0, 0.1665, 0.5], ["Ca", "2d", 0, 0.5, 0.5], ["Se", "4i", 0.256, 0, 0.7455], ["Se", "8j", 0.2449, 0.3369, 0.7457]], "relaxed_in": "r²SCAN+rVV10", "starting_structure": "a calculated one from the Alexandria database"}, "ground_state": {"method": "r²SCAN+rVV10", "program": "dft", "energy_above_hull_meV_per_atom": 8, "magnetic_order": "none"}, "notes_on_the_results": {"notes": ["The bands have a gap of 2.48 eV, against a gap of 2.61 eV without spin–orbit coupling.", "Within 0.3 eV of their top, the valence bands have maxima at Γ (one valley, shared by 2 bands)."]}, "run_times": {"this_property": ["r²SCAN single point, 2 runs (12 atoms): 10 s (3×3×3 k-mesh) and 26 s (5×5×5 k-mesh) on 4 vCPUs (AMD EPYC).", "r²SCAN single point with band energies (12 atoms, 3×3×3 k-mesh, bands at 77 k-points): 17 s on 16 vCPUs (AMD EPYC).", "r²SCAN single point with band energies (12 atoms, 3×3×3 k-mesh, bands at 27 k-points): 16 s on 4 vCPUs (AMD EPYC).", "r²SCAN+SOC single point with band energies, 3 runs (12 atoms, 3×3×3 k-mesh): from 24 s (bands at 39 k-points) to 1.7 min (bands at 212 k-points) on 16 vCPUs (AMD EPYC), summing to 3.7 min.", "BoltzTraP2, band interpolation and Boltzmann transport (12 atoms, 14 bands, 418 irreducible k-points): 8 s on 4 vCPUs (AMD EPYC).", "BoltzTraP2, band interpolation and search for valleys (12 atoms, 14 bands, 418 irreducible k-points): 4 s on 4 vCPUs (AMD EPYC).", "Together these used 68 vCPU-minutes."]}}